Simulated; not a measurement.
{"material": "amorphous SiO₂/largely crystalline HfO₂ with an oxide layer of 50% Li and 50% P", "family": "dipole layers between amorphous silica and largely crystalline hafnia", "design": {"dopant": "Li", "codopant": "P", "share": 50}, "added_cations_1e14_per_cm2": {"Li": 3.63, "P": 3.63}, "method": "Learned potentials made this structure. NEP89 quenched the two films, and PET-MAD relaxed them, and then, with every mass set to 25 u, melted the middle of the stack at 5000 K, held it at 3200 K for 4.5 ps, cooled it to 1400 K in 9 ps and then to 100 K, and relaxed it. r²SCAN at 500 eV (PAW, Γ point, dipole correction) then relaxed it for up to 12 steps, towards 0.12 eV/Å. Atoms tagged 0 stayed where the potentials put them, and those tagged 2 moved as one body. The undoped stacks' and crystalline oxides' values were calculated beforehand in the DFT code, with the same PAW files. A threshold shift is the vacuum step of a blank, which is the same stack with a layer of HfO₂, less this stack's. In trials with P alone, no chain of bonds joined the silica to the hafnia in 3 of 16 cells. The shift of such a cell is that of two separate faces with the oxide between them, and not of a bonded gate stack.", "check_against_measurements": "This method missed its check: for six elements, differences between mean shifts were 0.32 V off, where 0.25 was allowed and predicting no change gives 0.44. That supports a large change's direction, and not its size. The other quantities are unchecked. No measured shift was compared for Li. No measured shift was compared for P.", "limits": "There is no silicon channel, gate metal or fixed charge, and the layer was put at the interface by hand. The potentials have no explicit long-range electrostatics. PET-MAD's energies favour large dipoles more than r²SCAN's do, so it probably exaggerates differences between layers. The slab's free faces can set its gap. The melt's height is fixed by an assumed volume for each oxide, which the added thickness mostly repeats.", "note": "This is one small glass. Its step scatters from glass to glass by 0.6 to 1.2 V, depending on the layer, so only the mean of many is a prediction. A state's shares are as the DFT code divides it among the atoms, and another division would give other shares.", "zero_of_the_shifts": "The blank only adds HfO₂ to HfO₂, which should shift nothing, yet its vacuum step lies 0.26 ± 0.05 V from that of the stack with no layer, for an unknown cause. So the zero of these shifts is unsure by about that much, and those from the blank were mostly more negative than the measured ones.", "threshold_shift_of_all_cells_V": {"mean": -0.717, "standard_error": 0.1, "cells": 127, "mean_from_the_stack_with_no_layer": -0.445}, "r2SCAN": {"vacuum_step_hafnia_less_silica_eV": -1.847, "slab_gap_eV": 3.502, "highest_filled_state_shares": {"Si": 0.05, "O": 0.92, "Hf": 0.0, "P": 0.0, "Li": 0.03}, "lowest_empty_state_shares": {"Si": 0.0, "O": 0.38, "Hf": 0.62, "P": 0.0, "Li": 0.0}, "threshold_shift_V": 0.886, "largest_force_left_eV_per_angstrom": 0.185, "dopants": {"Li": {"effective_coordination_number": 2.57, "oxygen_bond_angstrom": 1.92, "share_of_its_oxygens_on_Si": 0.44, "share_of_its_oxygens_on_Hf": 0.33}, "P": {"effective_coordination_number": 3.94, "oxygen_bond_angstrom": 1.536, "share_of_its_oxygens_on_Si": 0.12, "share_of_its_oxygens_on_Hf": 0.75}}, "Si_O_Si_bridges": 46, "oxygens_on_one_Si": 5, "O_O_bonds": 0}, "structure_from_the_learned_potentials": {"cell_angstrom": [10.5, 10.5, 29.0], "elements": "Si O Si O O Si Si O Si O O O O Si O Si O O O O Si O Si O O Si Si Si O O O O Si O O Si O O O Si O O O Si O Si O O O O O O O Si Si O O O O O O O Si Si Si O Si O O Si O O Hf Hf Hf Hf Hf O O O Hf Hf O Hf Hf O O O O O O Hf O O O O O O Hf Hf O Hf O O O O O O Hf O O O Hf O Hf O Hf Hf O O O O O Hf O Hf O O O O O Hf Hf O Hf Hf O O O O O O O O P P O P O P O Li O O O Li O Li O O O O Li O", "tags": "11110010100100000000010111100001010100101010001010110011000111111111001122212222211122112112121211111212111212122212112122121212122112212111212211111111111111111111", "positions_angstrom": [[7.886, 5.174, 8.937], [4.386, 0.908, 12.655], [1.369, 1.492, 11.653], [0.626, 8.006, 12.543], [0.617, 8.298, 5.907], [5.634, 7.336, 8.588], [4.374, 9.914, 13.234], [6.863, 6.361, 9.037], [8.838, 9.965, 11.36], [8.092, 10.269, 7.983], [0.619, 5.64, 6.043], [4.876, 7.963, 9.82], [3.835, 1.949, 5.417], [0.667, 4.243, 6.873], [4.625, 6.351, 7.762], [8.202, 0.136, 6.389], [4.425, 3.103, 7.658], [7.179, 9.641, 5.577], [0.771, 4.534, 8.471], [8.822, 2.155, 8.618], [4.677, 1.736, 8.497], [8.04, 4.589, 10.472], [8.435, 2.931, 7.251], [4.051, 1.752, 9.997], [8.416, 3.139, 12.665], [1.94, 8.896, 11.989], [4.189, 2.177, 11.578], [1.352, 7.004, 6.503], [7.817, 1.752, 6.266], [5.42, 7.312, 5.415], [9.778, 3.491, 6.551], [9.99, 9.844, 10.254], [3.579, 0.453, 6.06], [8.26, 8.993, 15.354], [2.006, 3.444, 6.44], [4.549, 7.777, 11.362], [9.753, 10.49, 5.908], [1.272, 7.04, 8.136], [1.98, 9.221, 10.325], [5.799, 8.831, 5.982], [2.896, 9.241, 13.401], [2.869, 7.014, 5.954], [2.59, 2.543, 11.923], [7.788, 0.97, 9.032], [6.238, 1.427, 8.821], [0.658, 9.84, 6.405], [9.389, 2.014, 14.86], [2.009, 0.063, 5.85], [9.223, 5.924, 8.412], [0.725, 9.852, 8.014], [7.728, 0.316, 10.522], [8.689, 8.347, 11.722], [3.978, 0.544, 7.638], [3.627, 3.347, 6.262], [9.92, 7.22, 11.782], [1.162, 1.261, 10.035], [5.976, 8.555, 7.575], [4.214, 4.76, 5.664], [7.401, 4.099, 7.774], [3.014, 7.535, 11.714], [9.298, 5.835, 12.447], [5.261, 3.223, 11.985], [9.355, 1.919, 13.243], [0.258, 6.042, 8.933], [8.21, 4.643, 12.09], [1.318, 0.025, 12.294], [0.91, 10.189, 9.589], [8.987, 0.42, 12.691], [4.566, 9.791, 5.499], [4.319, 6.324, 6.159], [0.264, 2.365, 12.524], [0.128, 6.6, 10.437], [6.965, 4.401, 22.053], [9.553, 2.648, 23.151], [4.302, 9.65, 23.144], [6.327, 8.633, 15.688], [9.555, 9.648, 23.149], [8.406, 0.902, 23.577], [5.556, 6.149, 21.568], [2.834, 6.15, 21.764], [1.719, 4.401, 22.055], [2.983, 4.773, 18.48], [3.928, 1.013, 16.553], [0.453, 2.59, 19.455], [9.552, 6.147, 23.151], [5.596, 4.404, 23.528], [3.384, 4.728, 16.583], [1.468, 4.445, 19.931], [0.346, 7.903, 23.517], [9.562, 1.165, 19.179], [6.086, 1.602, 15.232], [1.719, 7.902, 22.048], [3.835, 9.364, 18.353], [8.404, 4.401, 23.579], [3.786, 6.706, 18.73], [0.345, 4.396, 23.525], [7.189, 3.646, 19.684], [4.209, 0.806, 19.72], [3.042, 5.928, 15.124], [9.624, 1.44, 16.768], [7.554, 5.428, 18.055], [6.968, 7.896, 22.049], [6.463, 8.006, 19.839], [2.832, 2.653, 21.768], [6.69, 0.903, 19.93], [5.065, 9.673, 14.656], [1.276, 6.116, 17.923], [0.307, 2.643, 21.569], [5.244, 2.57, 19.492], [8.086, 6.147, 21.757], [5.855, 7.399, 17.106], [5.553, 2.659, 21.568], [6.969, 0.901, 22.05], [2.832, 9.652, 21.756], [10.354, 9.752, 19.414], [5.595, 0.902, 23.516], [5.608, 9.842, 19.379], [2.803, 0.736, 18.252], [8.406, 7.894, 23.577], [9.53, 4.409, 19.243], [8.081, 2.653, 21.763], [3.155, 7.905, 23.574], [9.433, 7.957, 19.409], [4.302, 2.652, 23.154], [1.454, 7.886, 19.898], [1.716, 0.901, 22.05], [6.093, 10.324, 17.123], [3.155, 0.899, 23.575], [1.394, 5.278, 14.507], [0.304, 9.652, 21.564], [5.596, 7.901, 23.52], [5.804, 6.425, 18.81], [0.063, 6.365, 19.513], [3.155, 4.404, 23.585], [4.304, 6.152, 23.153], [2.414, 7.979, 17.94], [5.555, 9.647, 21.561], [2.648, 7.706, 15.964], [8.472, 3.074, 17.477], [4.885, 4.583, 19.247], [0.311, 6.146, 21.57], [1.301, 9.756, 17.99], [0.346, 0.896, 23.523], [8.078, 9.648, 21.767], [5.474, 1.202, 16.525], [9.574, 9.135, 16.157], [5.801, 2.246, 17.612], [5.829, 6.062, 13.297], [10.499, 10.194, 15.53], [8.133, 4.103, 18.567], [5.171, 9.052, 12.115], [0.29, 6.133, 15.855], [0.841, 2.096, 17.471], [6.316, 7.194, 14.189], [10.21, 7.805, 16.408], [1.692, 9.203, 14.887], [5.475, 6.506, 11.864], [5.93, 2.568, 13.587], [4.616, 5.407, 13.93], [1.483, 0.901, 19.951], [9.139, 9.94, 17.465], [6.958, 5.046, 13.092], [1.364, 3.928, 13.176], [3.154, 2.752, 18.726]]}, "structure_after_r2SCAN": {"cell_angstrom": [10.5, 10.5, 29.0], "elements": "Si O Si O O Si Si O Si O O O O Si O Si O O O O Si O Si O O Si Si Si O O O O Si O O Si O O O Si O O O Si O Si O O O O O O O Si Si O O O O O O O Si Si Si O Si O O Si O O Hf Hf Hf Hf Hf O O O Hf Hf O Hf Hf O O O O O O Hf O O O O O O Hf Hf O Hf O O O O O O Hf O O O Hf O Hf O Hf Hf O O O O O Hf O Hf O O O O O Hf Hf O Hf Hf O O O O O O O O P P O P O P O Li O O O Li O Li O O O O Li O", "tags": "11110010100100000000010111100001010100101010001010110011000111111111001122212222211122112112121211111212111212122212112122121212122112212111212211111111111111111111", "positions_angstrom": [[7.911, 5.2, 8.898], [4.533, 0.935, 12.616], [1.489, 1.505, 11.528], [0.677, 8.034, 12.516], [0.617, 8.298, 5.907], [5.634, 7.336, 8.588], [4.496, 9.943, 13.184], [6.863, 6.361, 9.037], [8.888, 10.01, 11.335], [8.092, 10.269, 7.983], [0.619, 5.64, 6.043], [4.839, 7.99, 9.776], [3.835, 1.949, 5.417], [0.667, 4.243, 6.873], [4.625, 6.351, 7.762], [8.202, 0.136, 6.389], [4.425, 3.103, 7.658], [7.179, 9.641, 5.577], [0.771, 4.534, 8.471], [8.822, 2.155, 8.618], [4.677, 1.736, 8.497], [8.185, 4.652, 10.436], [8.435, 2.931, 7.251], [4.073, 1.721, 9.993], [8.522, 3.18, 12.643], [2.012, 8.933, 11.971], [4.303, 2.18, 11.546], [1.352, 7.004, 6.503], [7.817, 1.752, 6.266], [5.42, 7.312, 5.415], [9.778, 3.491, 6.551], [10.048, 9.923, 10.246], [3.579, 0.453, 6.06], [8.612, 9.051, 15.011], [2.006, 3.444, 6.44], [4.584, 7.791, 11.323], [9.753, 10.49, 5.908], [1.272, 7.04, 8.136], [2.02, 9.183, 10.298], [5.799, 8.831, 5.982], [2.992, 9.331, 13.342], [2.869, 7.014, 5.954], [2.702, 2.537, 11.901], [7.788, 0.97, 9.032], [6.238, 1.427, 8.821], [0.658, 9.84, 6.405], [9.769, 2.067, 14.704], [2.009, 0.063, 5.85], [9.229, 5.962, 8.344], [0.725, 9.852, 8.014], [7.744, 0.324, 10.521], [8.737, 8.386, 11.674], [3.978, 0.544, 7.638], [3.627, 3.347, 6.262], [9.968, 7.279, 11.727], [1.32, 1.252, 9.919], [5.976, 8.555, 7.575], [4.214, 4.76, 5.664], [7.401, 4.099, 7.774], [3.069, 7.545, 11.743], [9.38, 5.906, 12.496], [5.372, 3.258, 11.854], [9.526, 1.961, 13.126], [0.252, 6.043, 8.902], [8.337, 4.678, 12.045], [1.396, 0.065, 12.212], [0.978, 10.183, 9.562], [9.07, 0.468, 12.649], [4.566, 9.791, 5.499], [4.319, 6.324, 6.159], [0.324, 2.419, 12.238], [0.12, 6.593, 10.408], [7.545, 4.342, 21.703], [10.133, 2.589, 22.802], [4.882, 9.592, 22.795], [6.693, 8.69, 15.421], [10.135, 9.589, 22.799], [8.986, 0.843, 23.227], [6.136, 6.09, 21.219], [3.415, 6.091, 21.414], [2.299, 4.342, 21.706], [3.551, 4.711, 18.175], [4.482, 1.098, 16.254], [1.053, 2.523, 19.104], [10.132, 6.088, 22.801], [6.176, 4.345, 23.178], [3.671, 4.505, 16.271], [2.028, 4.386, 19.594], [0.926, 7.844, 23.168], [10.159, 1.074, 18.807], [6.608, 1.575, 14.857], [2.299, 7.843, 21.698], [4.428, 9.341, 17.999], [8.985, 4.342, 23.23], [4.403, 6.643, 18.406], [0.926, 4.338, 23.176], [7.755, 3.652, 19.399], [4.822, 0.749, 19.353], [3.106, 5.805, 14.964], [10.157, 1.337, 16.53], [8.131, 5.384, 17.725], [7.548, 7.837, 21.7], [7.071, 7.959, 19.557], [3.412, 2.594, 21.418], [7.287, 0.852, 19.566], [5.239, 9.663, 14.571], [1.892, 6.101, 17.637], [0.888, 2.584, 21.22], [5.827, 2.522, 19.144], [8.666, 6.088, 21.408], [6.468, 7.514, 16.934], [6.133, 2.6, 21.219], [7.549, 0.842, 21.7], [3.412, 9.593, 21.407], [10.95, 9.638, 19.062], [6.175, 0.844, 23.167], [6.222, 9.786, 18.998], [3.374, 0.697, 17.91], [8.986, 7.835, 23.227], [10.099, 4.367, 18.939], [8.661, 2.594, 21.413], [3.736, 7.846, 23.225], [10.02, 7.864, 19.042], [4.883, 2.594, 22.804], [2.017, 7.878, 19.568], [2.296, 0.842, 21.7], [6.642, 10.396, 16.81], [3.735, 0.84, 23.226], [1.529, 5.233, 14.112], [0.884, 9.593, 21.214], [6.176, 7.842, 23.171], [6.411, 6.375, 18.543], [0.638, 6.278, 19.163], [3.735, 4.345, 23.235], [4.884, 6.093, 22.804], [3.03, 7.931, 17.673], [6.135, 9.588, 21.212], [3.115, 7.646, 15.705], [9.031, 3.01, 17.222], [5.46, 4.521, 18.893], [0.891, 6.087, 21.221], [1.862, 9.69, 17.598], [0.926, 0.837, 23.174], [8.658, 9.589, 21.418], [6.024, 1.259, 16.185], [9.962, 9.098, 15.762], [6.382, 2.326, 17.237], [5.947, 6.095, 13.166], [10.873, 10.214, 15.204], [8.704, 4.068, 18.262], [5.242, 9.06, 12.048], [0.085, 6.304, 14.476], [1.407, 2.02, 17.139], [6.537, 7.217, 13.997], [10.625, 7.755, 15.764], [2.006, 9.061, 14.915], [5.561, 6.525, 11.743], [6.349, 2.652, 13.305], [4.742, 5.484, 13.837], [2.061, 0.823, 19.608], [9.63, 9.777, 17.162], [7.029, 5.028, 12.973], [1.594, 3.86, 12.882], [3.697, 2.689, 18.469]]}, "run_times": ["melt and quench of 2 cells with the learned potential PET-MAD, 64 runs (164 atoms): 2,331 to 5,961 s each on 4 vCPUs (AMD EPYC, Intel Xeon).", "r²SCAN relaxation, 128 runs (164 atoms): 110 to 1,378 s each on 16 vCPUs (AMD EPYC, Intel Xeon).", "HSE06 single point, 4 runs (164 atoms): 411 to 694 s each on 16 vCPUs (AMD EPYC, Intel Xeon)."]}